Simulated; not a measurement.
{"formula": "Sr6TeSe5", "space_group": "C2/m", "property": "Bader charges", "method": {"name": "r²SCAN+rVV10, with Bader's analysis of the density", "program": "our DFT code", "known_error": "In our tests on over 100 crystals, our DFT code's and VASP's mean charges of an element differed by 0.01 e in the median, and by about 0.3 e at most, in perchlorates, where our DFT code's match a calculation with all the electrons."}, "notes": ["A Bader charge is not an oxidation state: in a salt it's usually smaller, and in an alloy it also counts how the atoms share the space.", "Our own script averages the atoms' charges, and gives any maximum of the density on a bond between two like atoms of a non-metal or metalloid to those atoms.", "The values leave out spin–orbit coupling.", "The remaining notes are on the crystal's structure and ground state.", "The gap in r²SCAN+rVV10 is typically 20 to 30% too narrow, by our tests.", "With spin–orbit coupling a gap in r²SCAN+rVV10 is usually too narrow, so it needn't be nearer the real one than the gap without."], "values": {"mean_charges_e": {"Sr": 1.5, "Te": -1.46, "Se": -1.51}, "mean_basin_volumes_Å3": {"Sr": 19.7, "Te": 49.3, "Se": 42.0}}, "structure": {"cell": {"a": 7.737, "b": 13.398, "c": 7.733, "beta": 109.5}, "sites": [["Sr", "4i", 0.2582, 0, 0.7443], ["Sr", "8j", 0.2432, 0.3281, 0.7456], ["Te", "2a", 0, 0, 0], ["Se", "2d", 0, 0.5, 0.5], ["Se", "4g", 0, 0.3333, 0], ["Se", "4h", 0, 0.1649, 0.5]], "relaxed_in": "r²SCAN+rVV10", "starting_structure": "a calculated one from the Alexandria database"}, "ground_state": {"method": "r²SCAN+rVV10", "program": "our DFT code", "energy_above_hull_meV_per_atom": 13, "magnetic_order": "none"}, "run_times": {"this_property": ["Our DFT code, r²SCAN+rVV10 single point with Bader charges (12 atoms, 5×5×5 k-mesh): 17 s on 16 vCPUs (AMD EPYC)."]}}